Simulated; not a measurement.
{"formula": "Ba2PdPt3Sb4", "space_group": "P-4m2", "property": "orbital make-up of the electronic states", "method": {"name": "r²SCAN, with Löwdin's projections of the states", "program": "our DFT code", "known_error": "In our tests on 61 crystals, our DFT code and VASP agreed within 0.05 eV on a centre and 1 point on a share nine times in ten, but another choice of orbitals often changes a share by 10 to 60% of itself, and typically moves a centre by 0.1 eV, or by 0.3 for an early metal's d and 0.7 for a metal's p."}, "notes": ["Our DFT code projects the states on free atoms' orbitals, made orthogonal by Löwdin's method, and our own script averages over energy, so counts and shares are approximate.", "A shell's centre is the mean energy of the middle 80% of its filled states, over all its element's atoms, and its marks are the means around their 10% and 90% points. Its count includes its share of the bonds, so a formally empty shell has one too.", "Energies are from the Fermi level, and states are counted down to −12 eV, or −17 for Ba 5p, Sb 5s and Sb 5p. A shell may have gaps between its marks, so its centre is a mean and needn't be a level. Weight in a distant band can pull a mark far out, and the centre too.", "Densities of states are of both spins, and are converged to about 5%, except beside narrow peaks and in dips. Those at the Fermi level are averaged over about 0.1 eV, so beside a steep edge they take in its tail.", "The rest of the states lies in shells that aren't named, such as most elements' outer s, or in no orbital, as between the atoms. Most metals' empty p shells aren't projected on, so their neighbours' counts and shares take in part of that weight.", "The empty d shell of Ba is projected on for the shares, and not for the counts.", "The d shell of Ba is wide enough to take in part of the neighbours' states, so its weight at the Fermi level can be too high.", "These states are calculated without spin–orbit coupling, which would split Ba 5p, Pt 5d and Sb 5p."], "values": {"filled_shells": {"Ba 5p": {"electrons_per_atom": 6.0, "centre_eV": -13.47, "lower_mark_eV": -13.7, "upper_mark_eV": -12.5}, "Pd 4d": {"electrons_per_atom": 9.4, "centre_eV": -2.93, "lower_mark_eV": -4.4, "upper_mark_eV": -1.4}, "Pt 5d": {"electrons_per_atom": 9.2, "centre_eV": -3.44, "lower_mark_eV": -5.1, "upper_mark_eV": -1.6}, "Sb 5s": {"electrons_per_atom": 1.7, "centre_eV": -9.69, "lower_mark_eV": -11.5, "upper_mark_eV": -3.5}, "Sb 5p": {"electrons_per_atom": 3.6, "centre_eV": -3.5, "lower_mark_eV": -6.3, "upper_mark_eV": -0.6}}, "states_at_the_fermi_level_per_eV_per_atom": 0.51, "mean_states_per_eV_per_atom_in_ranges_from_the_fermi_level": {"−1.5 to 0 eV": 0.55, "−0.3 to 0 eV": 0.57, "0 to 0.3 eV": 0.49, "0 to 1.5 eV": 0.34}, "shares_at_the_fermi_level_percent": {"Sb 5p": 40, "Pt 5d": 21, "Ba 5d": 17, "Pd 4d": 8, "Sb 5s": 5, "the rest": 8}, "states_at_the_fermi_level_per_eV_per_atom_of_its_element": {"Ba 5d": 0.43, "Pd 4d": 0.42, "Pt 5d": 0.36, "Sb 5s": 0.068, "Sb 5p": 0.51}}, "structure": {"cell": {"a": 4.788, "c": 10.625}, "sites": [["Ba", "2g", 0, 0.5, 0.2444], ["Pd", "1a", 0, 0, 0], ["Pt", "1b", 0.5, 0.5, 0], ["Pt", "2g", 0, 0.5, 0.6187], ["Sb", "1c", 0.5, 0.5, 0.5], ["Sb", "1d", 0, 0, 0.5], ["Sb", "2g", 0, 0.5, 0.8758]], "relaxed_in": "r²SCAN", "starting_structure": "a calculated one from the Alexandria database"}, "ground_state": {"method": "r²SCAN", "program": "our DFT code", "energy_above_hull_meV_per_atom": 0, "magnetic_order": "none"}, "notes_on_the_results": {"notes": ["Within 1.5 eV of the Fermi level the density of states, per eV and atom and averaged over about 0.1 eV, is highest (0.65) at −1.15 eV. Within 1.5 eV of the Fermi level it is lowest (0.26) at the upper end of that range."]}, "run_times": {"this_property": ["Our DFT code, r²SCAN single point with density of states, 2 runs (10 atoms, 256 k-points, 1,372-point k-mesh for the density of states): 40 to 42 s each on 16 vCPUs (AMD EPYC).", "Of these, the runs added for the analysis of the shells (methods run: r²SCAN) used 11 vCPU-minutes.", "Of these, the runs added for the analysis of the Fermi level (methods run: r²SCAN) used 11 vCPU-minutes.", "A calculation may also rest on runs that weren't added for it."]}}